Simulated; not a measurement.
{"formula": "K3CuCl5", "space_group": "I422", "property": "a calculation that gave no result", "of": {"calculation": "magnetocrystalline anisotropy", "settings": {"functional": "r2SCAN", "self-consistent": false}}, "method": {"name": "magnetocrystalline anisotropy, for the crystal as relaxed in r²SCAN+U+rVV10 (U = 3 eV on Cu)", "program": "dft"}, "notes": ["The remaining notes are on the crystal's structure and ground state.", "In our tests on five chlorides and bromides, the gap in r²SCAN with a U was up to 1.5 eV too narrow.", "r²SCAN+U+rVV10 can choose the wrong magnetic order, or give one to a crystal that really has none.", "With a U, an order of the d orbitals can distort a crystal far more than it really does."], "caution": "The crystal's structure or ground state is in some doubt; see the notes after the results.", "structure": {"cell": {"a": 8.246, "c": 14.232}, "sites": [["K", "2a", 0, 0, 0], ["K", "2b", 0, 0, 0.5], ["K", "8j", 0.1644, 0.6644, 0.25], ["Cu", "4c", 0, 0.5, 0], ["Cl", "4e", 0, 0, 0.281], ["Cl", "16k", 0.1188, 0.3319, 0.1021]], "relaxed_in": "r²SCAN+U+rVV10 (U = 3 eV on Cu)", "starting_structure": "a calculated one from the Alexandria database"}, "ground_state": {"method": "r²SCAN+U+rVV10", "program": "dft", "energy_above_hull_meV_per_atom": 26, "magnetic_order": "ferromagnetic", "kind_of_order_is_decided_in_this_method": false}, "notes_on_the_results": {"notes": ["The anisotropy is not settled, since the spins' response to spin–orbit coupling could not be solved in second variation. Self-consistent runs, which don't need that response, weren't made.", "The remaining notes are on the crystal's structure and ground state.", "The crystal's relaxation moved far from the starting structure.", "The crystal's relaxation began in space group I4/mcm with 18 atoms in the primitive cell, and didn't keep that symmetry.", "The magnetic order is undecided, since the lowest states are too close to rank with confidence."]}, "run_times": {"this_calculation": ["r²SCAN single point with force-theorem magnetic anisotropy, stopped by an error (18 atoms, 3×3×3 k-mesh, spin-polarised): 48 s on 16 vCPUs (Intel Xeon).", "r²SCAN single point, 2 runs (18 atoms, spin-polarised): 66 s (3×3×3 k-mesh) and 1.8 min (32 k-points) on 4 vCPUs (Intel Xeon).", "pymatgen, Ewald sums of magnetic dipoles: 1 s on 4 vCPUs (Intel Xeon).", "Together these used 24 vCPU-minutes."]}}